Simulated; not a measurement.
{"property": "how strain changes a point defect's energies", "host": "hcp Ru", "formula": "Ru", "defect": "Cr on a site of Ru", "symbol": "Cr_Ru", "method": "Plane-wave PAW DFT, in a supercell of 96 sites with 6×6×6 k-points, Methfessel–Paxton smearing of 0.2 eV and the defect's own symmetry, at 0 K and without vibrations, dispersion or spin–orbit coupling. It started on that site and was rattled and relaxed, and no other site was searched. PBEsol relaxed the atoms to 0.005 eV/Å without strain, and to 0.01 at each strain of the series. r²SCAN and RPBE each moved the atoms again, without strain. Each method has its own lattice and elastic constants, and its cutoff's middle is 390 eV in PBEsol, 570 eV in r²SCAN and 390 eV in RPBE. Each relaxed cell was searched for lower electronic states of that symmetry. A strained one starts from the unstrained structure and magnetic order, so another form may come lower under strain. Dipoles come from the stress less the perfect supercell's, averaged over the defect's own symmetry.", "known_error": "On about 4×4×4 k-points the main method (PBEsol, or RPBE in Fe, Co and Ni) missed 63 measured volumes of solutes and vacancies in elemental metals by just over 25% of their mean size on average, with every clear sign right, which narrowly fails a mark that was set beforehand. It was worst in iron and for both vacancies that were checked, whose contractions came out about twice the measured ones. No compound was checked. The series' departures from straight lines depend on the k-mesh, and are unsure.", "definitions": "Strain and stress are positive in tension. The conventional cell's a lies along x and its b in the plane of x and y, and tensors are listed as xx, yy, zz, yz, xz and xy. The elastic dipole is minus the formation energy's slope in the strain, with the atoms' chemical potentials fixed. The relaxation volume is that energy's slope in the pressure, where 1 Å³ is 6.24 meV/GPa. It's the crystal's change of volume at a fixed number of sites. An atom's listed neighbours are only its nearest, and may leave out bonds that are over about a tenth longer. Under biaxial strain the crystal is a film on the named plane with a free face, and under uniaxial stress a bar along the named direction with free sides, both by linear elasticity.", "notes": ["In this host the slopes under biaxial strain or uniaxial stress may depend on the k-mesh. In three of eight repeats on a finer k-mesh in non-cubic metals, a single defect's slope under biaxial strain or uniaxial stress moved by 12 to 17%, while its volume held."], "host_crystal": {"space_group": "P6_3/mmc", "a_b_c_Å": {"PBEsol": [2.691, 2.691, 4.247], "r²SCAN": [2.704, 2.704, 4.262], "RPBE": [2.734, 2.734, 4.312]}, "volume_per_atom_Å3": {"PBEsol": 13.32, "r²SCAN": 13.49, "RPBE": 13.96}, "bulk_modulus_GPa": {"PBEsol": 347, "r²SCAN": 338, "RPBE": 296}, "elastic_constants_in_PBEsol_GPa": {"C11": 630, "C12": 203, "C13": 189, "C33": 711, "C44": 209, "C66": 214}}, "structure_in_PBEsol": {"point_group_within_0.04_Å": "-6m2", "in_words": "One Cr has 12 Ru at 2.60 to 2.68 Å, and lies on a site of Ru, which in the perfect crystal has 12 neighbours at a mean 2.66 Å.", "nearest_atoms_Å": ["Cr 0.00 0.00 0.00", "Ru 1.33 -0.77 2.10", "Ru 1.33 -0.77 -2.10", "Ru 0.00 1.54 2.10", "Ru -1.33 -0.77 2.10", "Ru 0.00 1.54 -2.10", "Ru -1.33 -0.77 -2.10", "Ru -1.34 2.32 0.00", "Ru -2.68 0.01 0.00", "Ru 1.33 -2.32 0.00", "Ru 2.68 0.01 0.00", "Ru -1.33 -2.32 0.00", "Ru 1.34 2.32 0.00"]}, "change_in_the_cell's_moment_μB": {"PBEsol": 0.0, "r²SCAN": 0.9, "RPBE": 0.0}, "guest's_moment_μB": {"PBEsol": 0.0, "r²SCAN": 2.0, "RPBE": 0.0}, "Bader_charges_and_volumes_in_PBEsol": "Cr +0.74 e and 9.6 Å³", "elastic_dipole_eV": {"PBEsol": [-3.9, -3.9, -4.0, 0.0, 0.0, 0.0], "r²SCAN": [-2.1, -2.1, -1.2, 0.0, 0.0, 0.0], "RPBE": [-3.3, -3.3, -3.4, 0.0, 0.0, 0.0]}, "relaxation_volume_Å3": {"PBEsol": -1.8, "r²SCAN": -0.9, "RPBE": -1.8}, "slopes_of_the_formation_energy": {"meV_per_%_of_biaxial_strain": {"(0 0 1)": {"PBEsol": 56, "r²SCAN": 36, "RPBE": 48}}, "meV_per_%_of_strain_under_uniaxial_stress": {"[1 0 0]": {"PBEsol": 21, "r²SCAN": 13, "RPBE": 18}}}, "agreement_of_the_methods": "Each of the defect's volumes and slopes has 3 methods. Of the 3 that aren't close to zero, they agree on every sign, and their range is a median 37% of the largest size.", "series_in_PBEsol": {"hydrostatic_pressure": {"volume_change_%": [-1.5, 0.0, 1.5], "pressure_GPa": [5.41, 0.0, -5.01], "defect": {"change_in_formation_energy_meV": [-61, 0, 56], "mean_distance_from_Cr_to_its_12_nearest_Ru_Å": [2.628, 2.641, 2.654]}}, "biaxial_strain_on_(0 0 1)": {"strain_%": [-2.0, -1.0, 0.0, 1.0, 2.0], "stress_GPa": [-16.55, -7.79, 0.0, 6.87, 12.88], "volume_change_per_unit_strain": 1.47, "defect": {"change_in_formation_energy_meV": [-130, -61, 0, 51, 92], "mean_distance_from_Cr_to_its_12_nearest_Ru_Å": [2.614, 2.628, 2.641, 2.655, 2.669]}}, "uniaxial_stress_along_[1 0 0]": {"strain_%": [-1.0, 0.0, 1.0], "stress_GPa": [-5.65, 0.0, 5.15], "volume_change_per_unit_strain": 0.54, "defect": {"change_in_formation_energy_meV": [-23, 0, 19], "mean_distance_from_Cr_to_its_12_nearest_Ru_Å": [2.636, 2.641, 2.646]}}}, "run_times": ["PBEsol relaxation, in the DFT code (96 atoms): 60 s on 32 vCPUs (AMD EPYC).", "PBEsol relaxation and search for lower states of the perfect supercell, in the DFT code (96 atoms): 78 s on 32 vCPUs (AMD EPYC).", "PBEsol relaxation and search for lower states, in the DFT code (96 atoms): 232 s on 32 vCPUs (AMD EPYC).", "PBEsol relaxations and searches for lower states under strain of the perfect supercell, in the DFT code, 3 runs (96 atoms): 152 to 347 s each on 32 vCPUs (AMD EPYC).", "PBEsol relaxations and searches for lower states under strain, in the DFT code, 3 runs (96 atoms): 525 to 1,063 s each on 32 vCPUs (AMD EPYC).", "r²SCAN relaxation and search for lower states of the perfect supercell, in the DFT code (96 atoms): 157 s on 32 vCPUs (AMD EPYC).", "r²SCAN relaxation and search for lower states, in the DFT code (96 atoms): 457 s on 32 vCPUs (AMD EPYC).", "RPBE relaxation and search for lower states of the perfect supercell, in the DFT code (96 atoms): 71 s on 32 vCPUs (AMD EPYC).", "RPBE relaxation and search for lower states, in the DFT code (96 atoms): 388 s on 32 vCPUs (AMD EPYC)."]}